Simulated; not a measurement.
{"material": "amorphous LaNbO₄ on GaN", "family": "amorphous insulators on GaN and silicon carbide", "design": {"channel": "GaN", "host": "Nb", "guest": "La", "share": 0.5, "nitrogen": 0}, "what": "one cell of amorphous LaNbO₄", "formula": "La16Nb16O64", "method": "Quenched from the melt with the learned potential PET-MAD, which also gave the vibrations, and relaxed with its cell in r²SCAN (our DFT code). The gap with vibrations is from one snapshot, so its difference from the gap at rest is noisy. A gap is at Γ. It passes over one filled level for every 20 anions, and up to as many empty ones that are spread over fewer than ten atoms. The number of empty levels that are passed over is 2 in r²SCAN, 2 in HSE06, and in dielectric-dependent PBE0 2 at rest and 1 in the snapshot. So those four gaps may not all end on the same level. With 1 empty level passed over in each, and the same filled ones, the gaps would be 3.79, 4.80, 5.48 and 5.19 eV. Our DFT code is version 0.2.0, and VASP is version 6.6.1, in our patched build r10. PET-MAD gives forces in two ways, as the gradient of its energy and by a quicker direct prediction, which needn't agree with it. This cell was quenched with the gradient, and the glasses in the method's own check against measurements with the direct forces. The optical permittivity is from r²SCAN in VASP.", "check_against_measurements": {"summary": "Barriers for holes were compared with 18 photoemission values from three groups, mostly of simple oxides on GaN. A change of insulator within one group's values was 0.63 eV off, against 1.03 eV for predicting no change, but among the metal oxides alone it was hardly better than predicting no change. Barriers for electrons failed the same check (1.6 eV off, no better than no change), and oxynitrides, the interface's own dipole and the other properties are unchecked.", "properties": {"barrier for holes": {"bar": "missed, with an error in a change of 0.63 eV, where 0.5 was allowed and predicting no change gives 1.03", "least_change_taken_as_resolved": "0.65 eV"}}, "failed": {"barrier for electrons": "an error in a change of 1.63 eV, against a bar of 0.50 and 1.60 for predicting no change"}}, "known_limit": "Against 12 measured cases on GaN and SiC, ten of this method's conduction edges were within about 0.8 eV, as often high as low. MgO's was about 3 eV too low, and that of an oxide of Al and Ti 1.5 eV too high. So a change in the barrier for electrons between insulators was no better than predicting none.", "caveats": ["By our own rule, a cell is partly crystallised if its cations' strongest Bragg peak is over half a perfect crystal's. Glassy ones have 0.15 to 0.4 of it, and some lie between.", "The hybrid's gaps of these glasses can miss those of real films by about 2 eV either way. Silica's is 9.9 eV against a measured 8.9 (Afanas'ev and Stesmans, 2000), and MgO's barriers on GaN are 2.3 eV for holes and 0.1 for electrons, against a measured 1.2 and 2.8 (Supardan and colleagues, 2019)."], "quench_ps": 14.1, "partly_crystallised": false, "density_g_cm3": 5.271, "optical_permittivity_zz": 4.171, "gap_ev": {"r2scan": 3.906, "hse06": 4.944, "dielectric_dependent_pbe0": 5.622, "dielectric_dependent_pbe0_with_vibrations": 5.186}, "cations": {"La": {"anions_around": 7.5, "median_bond_angstrom": 2.503}, "Nb": {"anions_around": 5.25, "median_bond_angstrom": 1.929}}, "largest_force_left_ev_angstrom": 0.033, "structure_from_learned_potential": {"lattice_angstrom": [[11.499, 0.0, 0.0], [0.0, 11.499, 0.0], [0.0, 0.0, 11.499]], "sites_fractional": [["O", 0.8717, 0.7855, 0.0511], ["Nb", 0.204, 0.7769, 0.6993], ["O", 0.7122, 0.4911, 0.9914], ["O", 0.9731, 0.1972, 0.1112], ["Nb", 0.278, 0.0129, 0.249], ["Nb", 0.342, 0.3212, 0.0374], ["O", 0.4769, 0.3267, 0.5581], ["O", 0.807, 0.1265, 0.308], ["O", 0.4383, 0.1568, 0.6876], ["O", 0.1681, 0.8991, 0.8321], ["La", 0.6159, 0.8386, 0.7318], ["O", 0.4824, 0.5749, 0.2528], ["Nb", 0.0094, 0.8338, 0.1106], ["O", 0.6403, 0.7068, 0.084], ["Nb", 0.5806, 0.189, 0.5893], ["La", 0.319, 0.8635, 0.9731], ["La", 0.3224, 0.3335, 0.7117], ["O", 0.6913, 0.3298, 0.2112], ["La", 0.1696, 0.3142, 0.2842], ["O", 0.6194, 0.2132, 0.4215], ["O", 0.7885, 0.0176, 0.0886], ["La", 0.6111, 0.0204, 0.3229], ["O", 0.0753, 0.8846, 0.6409], ["O", 0.137, 0.4103, 0.8051], ["O", 0.9854, 0.2893, 0.6422], ["O", 0.9984, 0.2895, 0.3991], ["O", 0.2726, 0.6914, 0.8239], ["O", 0.2249, 0.9537, 0.3925], ["O", 0.0166, 0.7225, 0.2457], ["O", 0.8404, 0.5253, 0.2792], ["La", 0.5297, 0.1016, 0.8853], ["O", 0.3211, 0.4753, 0.001], ["O", 0.8744, 0.7581, 0.4454], ["O", 0.518, 0.3665, 0.0342], ["O", 0.1673, 0.1158, 0.6594], ["O", 0.1566, 0.4627, 0.5786], ["O", 0.4937, 0.8007, 0.3102], ["O", 0.8288, 0.7586, 0.7101], ["Nb", 0.0619, 0.1988, 0.5221], ["Nb", 0.6812, 0.8661, 0.0731], ["La", 0.7915, 0.3397, 0.4032], ["La", 0.3393, 0.037, 0.5424], ["O", 0.2163, 0.2098, 0.4655], ["O", 0.8852, 0.4354, 0.7977], ["O", 0.9232, 0.049, 0.7603], ["Nb", 0.3848, 0.7074, 0.2406], ["O", 0.706, 0.3061, 0.6169], ["Nb", 0.1234, 0.1327, 0.04], ["Nb", 0.8964, 0.073, 0.189], ["O", 0.4698, 0.9214, 0.8434], ["O", 0.3673, 0.231, 0.9058], ["O", 0.6226, 0.6464, 0.7985], ["O", 0.9769, 0.9391, 0.2522], ["O", 0.2663, 0.671, 0.3496], ["O", 0.1623, 0.6958, 0.5576], ["Nb", 0.0764, 0.0161, 0.7506], ["La", 0.6656, 0.6658, 0.306], ["O", 0.2974, 0.4407, 0.384], ["O", 0.0364, 0.6177, 0.7707], ["O", 0.036, 0.9846, 0.0462], ["La", 0.5057, 0.5725, 0.9504], ["O", 0.715, 0.8606, 0.2437], ["O", 0.8913, 0.5278, 0.5769], ["O", 0.7096, 0.227, 0.9523], ["O", 0.0996, 0.4907, 0.2165], ["O", 0.1483, 0.1137, 0.2302], ["La", 0.584, 0.4973, 0.6327], ["O", 0.6586, 0.1121, 0.726], ["O", 0.3678, 0.2872, 0.1942], ["O", 0.2743, 0.0588, 0.0622], ["O", 0.1769, 0.2944, 0.0594], ["O", 0.3815, 0.6959, 0.0715], ["O", 0.1094, 0.1329, 0.8824], ["Nb", 0.676, 0.3487, 0.0532], ["O", 0.4093, 0.0745, 0.3178], ["La", 0.4905, 0.3721, 0.3459], ["O", 0.5487, 0.0293, 0.5246], ["Nb", 0.8261, 0.6774, 0.5727], ["O", 0.4626, 0.4462, 0.7857], ["O", 0.1257, 0.7568, 0.0321], ["O", 0.7064, 0.8571, 0.9062], ["O", 0.3904, 0.5668, 0.5701], ["Nb", 0.2574, 0.5611, 0.4883], ["La", 0.0511, 0.8558, 0.4331], ["Nb", 0.9688, 0.5728, 0.1962], ["La", 0.8265, 0.23, 0.7713], ["O", 0.9539, 0.5619, 0.0361], ["La", 0.8168, 0.6501, 0.8939], ["O", 0.3278, 0.8537, 0.6411], ["O", 0.2887, 0.8631, 0.1864], ["O", 0.5513, 0.9608, 0.0835], ["O", 0.643, 0.4778, 0.4237], ["La", 0.1496, 0.5669, 0.9435], ["O", 0.9982, 0.0586, 0.4939], ["Nb", 0.017, 0.4657, 0.7067], ["O", 0.6664, 0.6843, 0.5472]]}, "structure_after_r2scan": {"lattice_angstrom": [[11.278, 0.345, -0.383], [0.345, 11.754, -0.19], [-0.383, -0.19, 11.273]], "sites_fractional": [["O", 0.8352, 0.7844, 0.0407], ["Nb", 0.27, 0.7828, 0.6832], ["O", 0.7026, 0.4902, 0.0167], ["O", 0.9519, 0.2084, 0.1159], ["Nb", 0.2747, 0.0125, 0.2433], ["Nb", 0.3301, 0.3109, 0.0315], ["O", 0.4814, 0.3314, 0.5508], ["O", 0.8238, 0.129, 0.3443], ["O", 0.4482, 0.1597, 0.6703], ["O", 0.184, 0.8859, 0.8205], ["La", 0.604, 0.809, 0.7531], ["O", 0.4844, 0.5778, 0.2403], ["Nb", 0.9758, 0.8461, 0.0999], ["O", 0.5626, 0.7631, 0.9901], ["Nb", 0.5883, 0.1931, 0.5789], ["La", 0.3472, 0.8667, 0.9759], ["La", 0.3256, 0.3333, 0.6941], ["O", 0.7159, 0.3211, 0.219], ["La", 0.1623, 0.3179, 0.2804], ["O", 0.6202, 0.2201, 0.411], ["O", 0.7579, 0.0339, 0.1325], ["La", 0.6211, 0.0337, 0.3112], ["O", 0.1893, 0.9221, 0.6112], ["O", 0.1462, 0.426, 0.7984], ["O", 0.9793, 0.2866, 0.6291], ["O", 0.0037, 0.2813, 0.392], ["O", 0.316, 0.6924, 0.8201], ["O", 0.231, 0.9501, 0.3808], ["O", 0.0107, 0.7391, 0.24], ["O", 0.8205, 0.5679, 0.2621], ["La", 0.5438, 0.0985, 0.8705], ["O", 0.3042, 0.4633, 0.0016], ["O", 0.9074, 0.7627, 0.5073], ["O", 0.515, 0.352, 0.0524], ["O", 0.1842, 0.1407, 0.6713], ["O", 0.1463, 0.4564, 0.567], ["O", 0.4762, 0.7868, 0.3312], ["O", 0.8137, 0.7551, 0.7599], ["Nb", 0.0804, 0.1929, 0.5165], ["Nb", 0.6538, 0.88, 0.0589], ["La", 0.8026, 0.3419, 0.4292], ["La", 0.3625, 0.0174, 0.5411], ["O", 0.2314, 0.2091, 0.4615], ["O", 0.891, 0.4125, 0.8105], ["O", 0.9565, 0.0183, 0.7029], ["Nb", 0.3671, 0.7029, 0.2429], ["O", 0.7162, 0.3047, 0.6183], ["Nb", 0.0943, 0.1334, 0.0421], ["Nb", 0.8927, 0.0881, 0.2082], ["O", 0.4417, 0.9394, 0.8133], ["O", 0.3618, 0.2221, 0.8994], ["O", 0.6312, 0.6154, 0.8073], ["O", 0.9701, 0.9438, 0.2543], ["O", 0.2523, 0.6699, 0.3491], ["O", 0.1725, 0.6995, 0.5742], ["Nb", 0.1104, 0.0204, 0.7446], ["La", 0.6529, 0.669, 0.347], ["O", 0.3013, 0.4382, 0.374], ["O", 0.9901, 0.6065, 0.7578], ["O", 0.9909, 0.9975, 0.0444], ["La", 0.4916, 0.5599, 0.9523], ["O", 0.6848, 0.8441, 0.2261], ["O", 0.8798, 0.5136, 0.5756], ["O", 0.7214, 0.2324, 0.9467], ["O", 0.0734, 0.507, 0.3196], ["O", 0.132, 0.1155, 0.2284], ["La", 0.5882, 0.4906, 0.6377], ["O", 0.676, 0.1198, 0.7172], ["O", 0.3595, 0.2731, 0.1916], ["O", 0.2434, 0.0452, 0.0561], ["O", 0.1624, 0.2831, 0.0543], ["O", 0.3385, 0.6786, 0.0681], ["O", 0.0678, 0.1336, 0.8749], ["Nb", 0.6802, 0.3427, 0.0606], ["O", 0.4095, 0.0678, 0.3154], ["La", 0.4955, 0.3767, 0.3285], ["O", 0.5686, 0.0358, 0.5116], ["Nb", 0.8529, 0.6757, 0.6192], ["O", 0.4686, 0.4345, 0.7907], ["O", 0.0931, 0.7769, 0.0186], ["O", 0.684, 0.9361, 0.9062], ["O", 0.3741, 0.5517, 0.5756], ["Nb", 0.2392, 0.5494, 0.4809], ["La", 0.0655, 0.855, 0.4329], ["Nb", 0.9702, 0.5871, 0.2188], ["La", 0.8458, 0.206, 0.7752], ["O", 0.9933, 0.5514, 0.0582], ["La", 0.8253, 0.6028, 0.9065], ["O", 0.4068, 0.8079, 0.6142], ["O", 0.3005, 0.8624, 0.1808], ["O", 0.5248, 0.9855, 0.0798], ["O", 0.6408, 0.4812, 0.4295], ["La", 0.1634, 0.6015, 0.9289], ["O", 0.0293, 0.0552, 0.4793], ["Nb", 0.005, 0.4442, 0.7038], ["O", 0.6887, 0.6828, 0.5672]]}, "run_times": ["r²SCAN and HSE06 on the channel's crystal in our DFT code (4 atoms): 11 s on 16 vCPUs (Intel Xeon).", "melt and quench of the insulator on the channel with PET-MAD, 10 runs (279 atoms): 1,415 to 2,935 s each on 16 vCPUs (AMD EPYC).", "r²SCAN relaxation of the stack in our DFT code, 10 runs (369 atoms): 418 to 813 s each on 16 vCPUs (AMD EPYC).", "melt, quench and vibrations of the glass with PET-MAD, on its energy's gradient, 6 runs (96 atoms): 1,839 to 2,223 s each on 4 vCPUs (Intel Xeon).", "r²SCAN relaxation of the glass in our DFT code, 6 runs (96 atoms): 202 to 1,079 s each on 16 vCPUs (AMD EPYC, Intel Xeon).", "levels of the glass in our DFT code, once with HSE06 and twice with dielectric-dependent PBE0, 6 runs (96 atoms): 278 to 300 s each on 16 vCPUs (AMD EPYC)."]}